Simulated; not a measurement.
{"formula": "Sr2MnPd3As4", "space_group": "P-4m2", "property": "magnetic moments under pressure", "method": {"name": "r²SCAN, from cells of slightly less and more volume with the shape and atoms relaxed, at 0 K", "program": "dft", "known_error": "In our tests of r²SCAN on three strongly magnetic metals, the net moment's fall with pressure was within 12% of the measured one in two of them, but three times too small in YFe₂, and in 29 crystals whose d ln m/d ln V was 1 or more, another meta-GGA found no magnetic order in half, and typically differed by a factor of two in the rest."}, "notes": ["The remaining notes are on the crystal's structure and ground state.", "r²SCAN can give a metal moments that are too large, or that the real one lacks, and can choose the wrong order."], "values": {"log_moment_slope_with_log_volume": 0.42, "hydrostatic_bulk_modulus_GPa": 86.1}, "structure": {"cell": {"a": 4.406, "c": 10.39}, "sites": [["Sr", "2g", 0, 0.5, 0.257], ["Mn", "1a", 0, 0, 0], ["Pd", "1b", 0.5, 0.5, 0], ["Pd", "2g", 0, 0.5, 0.6188], ["As", "1c", 0.5, 0.5, 0.5], ["As", "1d", 0, 0, 0.5], ["As", "2g", 0, 0.5, 0.8651]], "relaxed_in": "r²SCAN", "starting_structure": "a calculated one from the Alexandria database"}, "ground_state": {"method": "r²SCAN", "program": "dft", "energy_above_hull_meV_per_atom": 20, "magnetic_order": "antiferromagnetic"}, "notes_on_the_results": {"notes": ["With 2% less and more volume (steps of 0.02 in ln V), and the shape and atoms relaxed, in the same magnetic order, the pressure changes by +1.81 and −1.64 GPa, which is a bulk modulus of 86.1 GPa. Each 1% of volume changes a by 0.37% and c by 0.27%.", "The integral of the spin density's size, which is 0.49 μB per atom, changes by −0.85% when squeezed and by +0.83% when stretched, so d ln m/d ln V is 0.42."]}, "run_times": {"this_property": ["r²SCAN relaxation in a fixed cell, 5 runs (20 atoms, 256 k-points, spin-polarised): from 41 s (2 steps) to 95 s (3 steps) on 16 vCPUs, summing to 5.7 min."]}}